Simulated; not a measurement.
{"formula": "TlGd(PO4)2", "space_group": "I-4m2", "property": "effective masses", "method": {"name": "r²SCAN without spin–orbit coupling or phonons, as the bare bands' conductivity masses, averaged over each edge's carriers at 300 K", "program": "The DFT code and BoltzTraP2 26.3.1", "known_error": "We have no test on magnets or on bands as narrow as its holes', whose masses depend strongly on the functional, and whose real carriers often hop as small polarons."}, "notes": ["A carrier's mass is the harmonic mean over directions.", "The distance to the next band is the least at one k-point, among the states within 0.1 eV of the edge.", "A density-of-states mass is that of one band with both spins which would hold as many carriers.", "Spin–orbit coupling on its heavy atoms can change the masses markedly.", "The moments are held in their order, which a real crystal may have lost at 300 K. Another order, even of nearly the same energy, can halve or double a heavy mass.", "The remaining notes are on the crystal's structure and ground state.", "The gap in r²SCAN is typically 20 to 30% too narrow, by our tests.", "r²SCAN can choose the wrong magnetic order, or give one to a crystal that really has none."], "caution": "The crystal's structure or ground state is in some doubt; see the notes after the results.", "structure": {"cell": {"a": 6.972, "c": 6.039}, "sites": [["Tl", "2a", 0, 0, 0], ["Gd", "2c", 0, 0.5, 0.25], ["P", "2b", 0, 0, 0.5], ["P", "2d", 0, 0.5, 0.75], ["O", "8i", 0.1727, 0, 0.6607], ["O", "8i", 0.3274, 0, 0.0899]], "relaxed_in": "r²SCAN", "starting_structure": "a calculated one, made by putting other elements into a structure from the Materials Project or the Crystallography Open Database and relaxing it with the learned potential PET-OMat"}, "values": {"electron_mass_mₑ": 0.56, "electron_masses_by_direction_mₑ": {"in the ab plane": 0.48, "along c": 0.8}, "electron_density_of_states_mass_mₑ": 0.54, "effective_density_of_conduction_states_at_300_K_per_cm3": 9.9e+18, "conduction_bottom_at": "Γ", "distance_to_the_next_conduction_band_of_its_spin_eV": 2.98, "distance_to_the_conduction_bottom_of_the_other_spin_eV": 0.0, "hole_mass_mₑ": 3.7, "hole_masses_by_direction_mₑ": {"in the ab plane": 2.8, "along c": 10}, "hole_density_of_states_mass_mₑ": 4.3, "effective_density_of_valence_states_at_300_K_per_cm3": 2.2e+20, "valence_top_at": "Γ", "distance_to_the_next_valence_band_of_its_spin_eV": 0.05, "distance_to_the_valence_top_of_the_other_spin_eV": 0.01}, "ground_state": {"method": "r²SCAN", "program": "dft", "energy_above_hull_meV_per_atom": 26, "magnetic_order": "ferromagnetic", "kind_of_order_is_decided_in_this_method": false}, "notes_on_the_results": {"notes": ["The remaining notes are on the crystal's structure and ground state.", "The magnetic order is undecided, since the lowest states are too close to rank with confidence."]}, "run_times": {"this_property": ["r²SCAN single point with band energies, 5 runs (12 atoms, 256 k-points, spin-polarised): from 13 s (bands at 155 k-points) to 24 s (bands at 320 k-points) on 16 vCPUs, summing to 90 s.", "r²SCAN single point with band energies (12 atoms, 256 k-points, bands at 3 k-points, spin-polarised): 25 s on 4 vCPUs (Intel Xeon).", "BoltzTraP2, band interpolation and Boltzmann transport (12 atoms, 9 bands, 228 irreducible k-points): 15 s on 4 vCPUs (AMD EPYC).", "Together these used 27 vCPU-minutes."]}}